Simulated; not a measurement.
{"material": "GeBi₂Te₄ on CdI₂", "family": "stacked monolayers of unlike semiconductors", "design": {"first": "CdI2", "second": "GeBi2Te4"}, "what": "The band offsets of one monolayer on another. The barrier for an electron is the second sheet's conduction edge less the first's, and for a hole the first's valence edge less the second's. Where a sheet's two faces are of different elements, the one named last faces the other sheet. A polar sheet's free structure may be given either way up. No sheet's stability was tested. Structures are Cartesian, in Å.", "method": "The programs are VASP 6.6.1 (our patched build r9) and our DFT code, both without spin polarisation. Each free sheet is relaxed in r²SCAN+rVV10 in VASP, within its structure type, after a rough relaxation in PBEsol. Its band edges against the vacuum are from HSE06 in VASP, plus a shift by spin–orbit coupling. Its r²SCAN edges, which are given for comparison, are also VASP's, without the coupling. For CdI₂, the spin–orbit shift is from r²SCAN in VASP. For GeBi₂Te₄, the spin–orbit shift is the difference between HSE06's bands with and without the coupling, in our DFT code. That sheet's bands are then interpolated onto a finer k-mesh, with the help of r²SCAN's bands with the coupling, also from our DFT code. A slightly strained common cell gives the spacing, the binding and the dipole that joining makes, which is added to the offsets. The stack is relaxed in r²SCAN+rVV10 in VASP, with no dipole correction. Its binding and dipole are from single points in r²SCAN+rVV10 in our DFT code, with a dipole correction and without spin–orbit coupling. The common cell stands for a twisted or incommensurate stack, on which the spacing and binding depend. The sheets' mixing of states and screening of each other are left out, as are excitons, and an alloy is one ordered cell. The check against measurements used only VASP, with spin–orbit shifts from r²SCAN, so the steps in our DFT code are untested against measurement.", "check_against_measurements": {"summary": "No barrier for electrons was scored against a measurement in this family. Five between dichalcogenides of Mo, W or Pt were missed by 0.07 eV on average (Baranowski 2017, Li 2021, Catanzaro 2023, Zhao 2024, Zhang 2025). The one that was found for another sheet, from MoS₂ into BN, is converted from two measurements for holes that disagree (Xing 2020, Huberich 2026), and the calculation is 1.3 eV under their mean. The barrier for holes failed its check, mostly through doubtful measurements that it missed by up to 2.8 eV, as from WSe₂ into SnS₂ (Zribi 2019). It was 0.4 to 0.5 eV too small into BN from three dichalcogenides (Ulstrup 2019, Sushko 2020, Magorrian 2022), and 0.4 too large from MoSe₂ into PbI₂ (Xiao 2020). From WS₂ into GaS it is 0.97 eV, against 0.58 for stoichiometric GaS and 0.92 for a sulphur-poor film (Lu 2021). The least change below is a guess from those misses. No binding energy was checked.", "properties": {"barrier for electrons": {"bar": "unchecked", "least_change_taken_as_resolved": "0.6 eV"}}, "failed": {"barrier for holes": "an error in a change of 1.12 eV, against a bar of 0.35 and 1.07 for predicting no change, mostly through three doubtful measurements among nine"}}, "first": {"name": "CdI2", "formula": "CdI2", "structure_type": "octahedra, like CdI₂", "edges_against_the_facing_vacuum_eV": {"r2SCAN": {"valence": -6.634, "conduction": -3.728}, "HSE06": {"valence": -6.962, "conduction": -3.538}, "HSE06_with_spin_orbit_shift": {"valence": -6.631, "conduction": -3.515}}, "edges_in_this_cell's_zone": ["Γ", "M"], "gap_eV": 3.116, "least_direct_gap_eV": 3.469, "vacuum_rise_from_far_to_facing_side_eV": 0.0, "before_relaxing": {"symbols": ["I", "Cd", "I"], "cell": [[4.0469, 0.0, 0.0], [-2.02345, 3.504718, 0.0], [0.0, 0.0, 17.193598]], "positions": [[0.0, 2.336479, 7.0], [0.0, 0.0, 8.596799], [2.02345, 1.168239, 10.193598]]}, "relaxed": {"symbols": ["I", "Cd", "I"], "cell": [[4.252142, 0.0, 0.0], [-2.126071, 3.682463, 0.0], [0.0, 0.0, 17.452875]], "positions": [[-0.0, 2.454975, 7.0], [-0.0, 0.0, 8.726437], [2.126071, 1.227488, 10.452875]]}}, "second": {"name": "GeBi2Te4", "formula": "GeBi2Te4", "structure_type": "seven planes, like GeBi₂Te₄", "edges_against_the_facing_vacuum_eV": {"r2SCAN": {"valence": -5.325, "conduction": -4.1}, "HSE06": {"valence": -5.469, "conduction": -4.064}, "HSE06_with_spin_orbit_shift": {"valence": -5.32, "conduction": -4.788}}, "edges_in_this_cell's_zone": ["0.39 Å⁻¹ from Γ", "Γ"], "gap_eV": 0.532, "least_direct_gap_eV": 0.641, "vacuum_rise_from_far_to_facing_side_eV": -0.0, "before_relaxing": {"symbols": ["Ge", "Te", "Te", "Bi", "Bi", "Te", "Te"], "cell": [[4.359044, 0.0, 0.0], [-2.179522, 3.775043, 0.0], [0.0, 0.0, 25.003277]], "positions": [[0.0, -0.0, 12.501639], [0.0, 2.516695, 10.839221], [2.179522, 1.258348, 14.164056], [2.179522, 1.258348, 8.738239], [0.0, 2.516695, 16.265038], [0.0, -0.0, 7.0], [0.0, -0.0, 18.003277]]}, "relaxed": {"symbols": ["Ge", "Te", "Te", "Bi", "Bi", "Te", "Te"], "cell": [[4.322099, 0.0, 0.0], [-2.161049, 3.743047, 0.0], [0.0, 0.0, 25.002492]], "positions": [[0.0, 0.0, 12.501247], [0.0, 2.495365, 10.846058], [2.161049, 1.247682, 14.156435], [2.161049, 1.247682, 8.742916], [-0.0, 2.495365, 16.259577], [0.0, 0.0, 7.000001], [0.0, 0.0, 18.002493]]}}, "alignment": "type I, with both carriers lowest in GeBi₂Te₄", "barriers_from_first_into_second_eV": {"electron": -1.214, "hole": -1.37}, "stack": {"principal_strains": [[0.0083, 0.0083], [-0.0081, -0.0081]], "spacing_A": 3.768, "rigid_binding_meV_per_A2": 11.16, "rise_of_second_sheet_by_the_dipole_eV": 0.059, "before_relaxing": {"symbols": ["I", "Cd", "I", "I", "Cd", "I", "I", "Cd", "I", "I", "Cd", "I", "I", "Cd", "I", "I", "Cd", "I", "I", "Cd", "I", "Ge", "Te", "Te", "Bi", "Bi", "Te", "Te", "Ge", "Te", "Te", "Bi", "Bi", "Te", "Te", "Ge", "Te", "Te", "Bi", "Bi", "Te", "Te", "Ge", "Te", "Te", "Bi", "Bi", "Te", "Te", "Ge", "Te", "Te", "Bi", "Bi", "Te", "Te", "Ge", "Te", "Te", "Bi", "Bi", "Te", "Te", "Ge", "Te", "Te", "Bi", "Bi", "Te", "Te"], "cell": [[11.343032, 0.0, 0.0], [-5.671517, 9.823353, 0.0], [0.0, 0.0, 32.082367]], "positions": [[4.8613, 0.935558, 7.0], [7.291949, 1.403336, 8.726437], [5.671516, 3.274451, 10.452875], [4.051083, 5.145566, 7.0], [6.481732, 5.613345, 8.726437], [4.861299, 7.48446, 10.452875], [0.810217, 2.338894, 7.0], [3.240866, 2.806672, 8.726437], [1.620433, 4.677787, 10.452875], [3.240866, 9.355575, 7.0], [0.0, 0.0, 8.726437], [9.722599, 1.871115, 10.452875], [-0.0, 6.548902, 7.0], [2.430649, 7.016681, 8.726437], [0.810216, 8.887796, 10.452875], [8.102166, 3.74223, 7.0], [-0.810217, 4.210009, 8.726437], [-2.43065, 6.081123, 10.452875], [-4.051083, 7.952238, 7.0], [-1.620434, 8.420017, 8.726437], [2.430649, 0.467779, 10.452875], [8.412166, 2.976672, 19.581121], [6.791733, 1.105557, 21.23631], [5.981517, 3.444451, 17.925933], [5.981517, 3.444451, 23.339452], [6.791733, 1.105557, 15.822791], [8.412166, 2.976672, 25.082367], [8.412166, 2.976672, 14.079875], [5.171299, 5.783345, 19.581121], [3.550866, 3.912229, 21.23631], [2.74065, 6.251123, 17.925933], [2.74065, 6.251123, 23.339452], [3.550866, 3.912229, 15.822791], [5.171299, 5.783345, 25.082367], [5.171299, 5.783345, 14.079875], [4.361083, 1.573336, 19.581121], [-2.930867, 9.525574, 21.23631], [1.930434, 2.041115, 17.925933], [1.930434, 2.041115, 23.339452], [-2.930867, 9.525574, 15.822791], [4.361083, 1.573336, 25.082367], [4.361083, 1.573336, 14.079875], [1.930433, 8.590017, 19.581121], [0.31, 6.718902, 21.23631], [-0.500216, 9.057796, 17.925933], [-0.500216, 9.057796, 23.339452], [0.31, 6.718902, 15.822791], [1.930433, 8.590017, 25.082367], [1.930433, 8.590017, 14.079875], [1.120216, 4.380009, 19.581121], [-0.500217, 2.508893, 21.23631], [-1.310433, 4.847787, 17.925933], [-1.310433, 4.847787, 23.339452], [-0.500217, 2.508893, 15.822791], [1.120216, 4.380009, 25.082367], [1.120216, 4.380009, 14.079875], [0.31, 0.17, 19.581121], [4.361082, 8.122238, 21.23631], [9.222383, 0.637779, 17.925933], [9.222383, 0.637779, 23.339452], [4.361082, 8.122238, 15.822791], [0.31, 0.17, 25.082367], [0.31, 0.17, 14.079875], [-2.12065, 7.186681, 19.581121], [7.601949, 5.315566, 21.23631], [6.791733, 7.654459, 17.925933], [6.791733, 7.654459, 23.339452], [7.601949, 5.315566, 15.822791], [-2.12065, 7.186681, 25.082367], [-2.12065, 7.186681, 14.079875]]}, "relaxed": {"symbols": ["I", "Cd", "I", "I", "Cd", "I", "I", "Cd", "I", "I", "Cd", "I", "I", "Cd", "I", "I", "Cd", "I", "I", "Cd", "I", "Ge", "Te", "Te", "Bi", "Bi", "Te", "Te", "Ge", "Te", "Te", "Bi", "Bi", "Te", "Te", "Ge", "Te", "Te", "Bi", "Bi", "Te", "Te", "Ge", "Te", "Te", "Bi", "Bi", "Te", "Te", "Ge", "Te", "Te", "Bi", "Bi", "Te", "Te", "Ge", "Te", "Te", "Bi", "Bi", "Te", "Te", "Ge", "Te", "Te", "Bi", "Bi", "Te", "Te"], "cell": [[11.343032, 0.0, 0.0], [-5.671517, 9.823353, 0.0], [0.0, 0.0, 32.236868]], "positions": [[4.860203, 0.93836, 7.000978], [7.291245, 1.406286, 8.71287], [5.674738, 3.277252, 10.440024], [4.055086, 5.146181, 7.000674], [6.479454, 5.610939, 8.71372], [4.858712, 7.494392, 10.433861], [0.8103, 2.338635, 7.002789], [3.244898, 2.803893, 8.711718], [1.632458, 4.684792, 10.398572], [3.238359, 9.355462, 7.003042], [0.000335, 0.000169, 8.716345], [9.72973, 1.865098, 10.432832], [-0.001087, 6.549415, 7.0], [2.431648, 7.017962, 8.709411], [0.793415, 8.892154, 10.417419], [8.101899, 3.738825, 7.000584], [-0.812861, 4.20937, 8.709086], [-2.435026, 6.064667, 10.417014], [-4.050209, 7.951918, 7.004574], [-1.620247, 8.421192, 8.712404], [2.432502, 0.466243, 10.438087], [8.413484, 2.974277, 19.722025], [6.791854, 1.106056, 21.368936], [5.982163, 3.44466, 18.060016], [5.980493, 3.444657, 23.481583], [6.790516, 1.108244, 15.950438], [8.412011, 2.976144, 25.235709], [8.407157, 2.983624, 14.186974], [5.170533, 5.7867, 19.720472], [3.5513, 3.911796, 21.36981], [2.741327, 6.249476, 18.063475], [2.739727, 6.250397, 23.480464], [3.554901, 3.910958, 15.954051], [5.171871, 5.783172, 25.236401], [5.171498, 5.777414, 14.187602], [4.359719, 1.57201, 19.722219], [-2.930373, 9.526007, 21.370024], [1.928338, 2.042602, 18.065476], [1.930973, 2.041611, 23.481681], [-2.930928, 9.526781, 15.947469], [4.360902, 1.573889, 25.236326], [4.360776, 1.570107, 14.18374], [1.932539, 8.592145, 19.71995], [0.309855, 6.719142, 21.371397], [-0.500209, 9.059327, 18.062613], [-0.50065, 9.057277, 23.48095], [0.30875, 6.72042, 15.962005], [1.930857, 8.5898, 25.235888], [1.944847, 8.58568, 14.20078], [1.121427, 4.378345, 19.71974], [-0.501221, 2.509293, 21.370247], [-1.310028, 4.847895, 18.062499], [-1.309394, 4.847746, 23.480175], [-0.501983, 2.506648, 15.953032], [1.120273, 4.379921, 25.236868], [1.109578, 4.374547, 14.215695], [0.309244, 0.169221, 19.718098], [4.361238, 8.121484, 21.370153], [9.220696, 0.63507, 18.065089], [9.222884, 0.63822, 23.481537], [4.362558, 8.122702, 15.948491], [0.309575, 0.169926, 25.236283], [0.306962, 0.168368, 14.182098], [-2.122856, 7.187154, 19.719218], [7.602406, 5.3154, 21.369406], [6.793469, 7.655424, 18.068128], [6.791749, 7.654444, 23.481681], [7.600697, 5.313509, 15.950516], [-2.120164, 7.187299, 25.236395], [-2.116864, 7.200454, 14.200338]]}}, "run_times": ["HSE06 bands of a free sheet in our DFT code, on 12×12 k-points (7 atoms): 44 s on 16 vCPUs (Intel Xeon).", "HSE06 bands of a free sheet with spin–orbit coupling in our DFT code, on 12×12 k-points (7 atoms): 2,138 s on 16 vCPUs (Intel Xeon).", "r²SCAN bands of a free sheet with spin–orbit coupling in our DFT code, on 24×24 k-points (7 atoms): 29 s on 16 vCPUs (Intel Xeon).", "single point in r²SCAN+rVV10, in our DFT code, 2 runs (49 to 70 atoms): 24 to 43 s each on 16 vCPUs (AMD EPYC).", "single point in r²SCAN+rVV10, in our DFT code (21 atoms): 37 s on 8 vCPUs (Intel Xeon)."]}